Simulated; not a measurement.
{"formula": "Gd6CoCl10", "space_group": "P-1", "property": "infrared spectrum", "method": {"name": "r²SCAN+rVV10, from the harmonic vibrations at Γ and the Born charges, with those charges from Berry phases, and with the electronic permittivity in HSE06", "program": "dft", "known_error": "In our tests of r²SCAN on 200 measured infrared and Raman lines of 41 crystals, half of the frequencies were within 1.6% and nine in ten within 7%, soft ones worst, but no intensity was compared with a measurement; none of those tests was on a magnet."}, "notes": ["In our tests HSE06's electronic permittivity was 5% below the measured one in MnO, and 7 to 25% below PBEsol+U's in four oxides.", "By symmetry, the optical modes are 24Ag, seen in Raman spectra alone; and 24Au, seen in infrared spectra alone.", "Only a few kinds of bond are examined in naming a mode's motion, so it may also stretch others.", "The lines are at their harmonic, transverse frequencies. Stability away from Γ wasn't calculated. Intensities are areas, averaged over directions and for a mole of the formula as it's written. A relative one has the largest as 100, and is null where symmetry forbids the line. Only the main shares of the kinetic energy are given.", "The remaining notes are on the crystal's structure and ground state.", "Without a U, the gap in r²SCAN+rVV10 of a compound with moments on an open d shell can be several times too narrow.", "r²SCAN+rVV10 can choose the wrong magnetic order, or give one to a crystal that really has none."], "caution": "Some of these results are doubtful; see the notes after them.", "structure": {"cell": {"a": 7.076, "b": 8.819, "c": 8.661, "alpha": 110.09, "beta": 107.58, "gamma": 97.09}, "sites": [["Gd", "2i", 0.021, 0.9005, 0.6974], ["Gd", "2i", 0.1368, 0.7488, 0.0515], ["Gd", "2i", 0.3799, 0.1977, 0.1541], ["Co", "1a", 0, 0, 0], ["Cl", "2i", 0.0935, 0.8308, 0.3735], ["Cl", "2i", 0.1926, 0.6392, 0.7313], ["Cl", "2i", 0.2557, 0.4576, 0.0806], ["Cl", "2i", 0.3733, 0.2831, 0.4789], ["Cl", "2i", 0.4439, 0.0783, 0.8234]], "relaxed_in": "r²SCAN+rVV10", "starting_structure": "a calculated one from the Materials Project"}, "values": {"infrared_active_lines": 24, "strongest_line_cm-1": 212, "its_intensity_km_per_mol": 807, "total_intensity_km_per_mol": 3337, "highest_polar_longitudinal_frequency_cm-1": 273, "lines": [{"frequency_cm-1": 44, "symmetry": "Ag", "relative_intensity": null, "raman_active": true, "kinetic_energy": "Gd 74%, Cl 26%"}, {"frequency_cm-1": 54, "symmetry": "Ag", "relative_intensity": null, "raman_active": true, "kinetic_energy": "Cl 66%, Gd 34%"}, {"frequency_cm-1": 59, "symmetry": "Ag", "relative_intensity": null, "raman_active": true, "kinetic_energy": "Gd 50%, Cl 50%"}, {"frequency_cm-1": 60, "symmetry": "Au", "relative_intensity": 4, "raman_active": false, "kinetic_energy": "Cl 88%"}, {"frequency_cm-1": 64, "symmetry": "Au", "relative_intensity": 2, "raman_active": false, "kinetic_energy": "Cl 92%"}, {"frequency_cm-1": 66, "symmetry": "Ag", "relative_intensity": null, "raman_active": true, "kinetic_energy": "Gd 84%, Cl 16%"}, {"frequency_cm-1": 73, "symmetry": "Ag", "relative_intensity": null, "raman_active": true, "kinetic_energy": "Cl 89%"}, {"frequency_cm-1": 79, "symmetry": "Au", "relative_intensity": 2, "raman_active": false, "kinetic_energy": "Gd 62%, Cl 37%"}, {"frequency_cm-1": 82, "symmetry": "Ag", "relative_intensity": null, "raman_active": true, "kinetic_energy": "Cl 86%"}, {"frequency_cm-1": 84, "symmetry": "Au", "relative_intensity": 0, "raman_active": false, "kinetic_energy": "Gd 74%, Cl 26%"}, {"frequency_cm-1": 87, "symmetry": "Au", "relative_intensity": 4, "raman_active": false, "kinetic_energy": "Cl 78%, Gd 21%"}, {"frequency_cm-1": 89, "symmetry": "Ag", "relative_intensity": null, "raman_active": true, "kinetic_energy": "Gd 78%, Cl 22%"}, {"frequency_cm-1": 93, "symmetry": "Au", "relative_intensity": 1, "raman_active": false, "kinetic_energy": "Gd 79%, Cl 20%"}, {"frequency_cm-1": 95, "symmetry": "Ag", "relative_intensity": null, "raman_active": true, "kinetic_energy": "Gd 76%, Cl 24%"}, {"frequency_cm-1": 96, "symmetry": "Ag", "relative_intensity": null, "raman_active": true, "kinetic_energy": "Gd 75%, Cl 25%"}, {"frequency_cm-1": 117, "symmetry": "Au", "relative_intensity": 2, "raman_active": false, "kinetic_energy": "Gd 73%, Cl 26%"}, {"frequency_cm-1": 117, "symmetry": "Ag", "relative_intensity": null, "raman_active": true, "kinetic_energy": "Gd 87%"}, {"frequency_cm-1": 126, "symmetry": "Ag", "relative_intensity": null, "raman_active": true, "kinetic_energy": "Gd 84%, Cl 16%"}, {"frequency_cm-1": 129, "symmetry": "Au", "relative_intensity": 2, "raman_active": false, "kinetic_energy": "Gd 73%, Cl 25%"}, {"frequency_cm-1": 133, "symmetry": "Au", "relative_intensity": 2, "raman_active": false, "kinetic_energy": "Gd 82%"}, {"frequency_cm-1": 144, "symmetry": "Ag", "relative_intensity": null, "raman_active": true, "kinetic_energy": "Gd 59%, Cl 41%"}, {"frequency_cm-1": 144, "symmetry": "Au", "relative_intensity": 4, "raman_active": false, "kinetic_energy": "Cl 76%, Gd 23%", "motion": "stretches Gd–Cl"}, {"frequency_cm-1": 147, "symmetry": "Ag", "relative_intensity": null, "raman_active": true, "kinetic_energy": "Cl 84%, Gd 16%", "motion": "stretches Gd–Cl"}, {"frequency_cm-1": 152, "symmetry": "Au", "relative_intensity": 5, "raman_active": false, "kinetic_energy": "Cl 81%, Gd 18%", "motion": "stretches Gd–Cl"}, {"frequency_cm-1": 160, "symmetry": "Ag", "relative_intensity": null, "raman_active": true, "kinetic_energy": "Cl 82%, Gd 18%", "motion": "stretches Gd–Cl"}, {"frequency_cm-1": 165, "symmetry": "Au", "relative_intensity": 12, "raman_active": false, "kinetic_energy": "Cl 84%", "motion": "stretches Gd–Cl"}, {"frequency_cm-1": 167, "symmetry": "Ag", "relative_intensity": null, "raman_active": true, "kinetic_energy": "Cl 86%", "motion": "stretches Gd–Cl"}, {"frequency_cm-1": 167, "symmetry": "Au", "relative_intensity": 48, "raman_active": false, "kinetic_energy": "Cl 83%, Gd 16%", "motion": "stretches Gd–Cl"}, {"frequency_cm-1": 172, "symmetry": "Au", "relative_intensity": 9, "raman_active": false, "kinetic_energy": "Cl 72%, Gd 27%", "motion": "stretches Gd–Cl"}, {"frequency_cm-1": 173, "symmetry": "Ag", "relative_intensity": null, "raman_active": true, "kinetic_energy": "Cl 83%, Gd 17%", "motion": "stretches Gd–Cl"}, {"frequency_cm-1": 174, "symmetry": "Au", "relative_intensity": 5, "raman_active": false, "kinetic_energy": "Cl 81%", "motion": "stretches Gd–Cl"}, {"frequency_cm-1": 181, "symmetry": "Ag", "relative_intensity": null, "raman_active": true, "kinetic_energy": "Cl 72%, Gd 28%", "motion": "stretches Gd–Cl"}, {"frequency_cm-1": 186, "symmetry": "Ag", "relative_intensity": null, "raman_active": true, "kinetic_energy": "Cl 87%", "motion": "stretches Gd–Cl"}, {"frequency_cm-1": 186, "symmetry": "Au", "relative_intensity": 3, "raman_active": false, "kinetic_energy": "Cl 75%, Gd 20%", "motion": "stretches Gd–Cl"}, {"frequency_cm-1": 194, "symmetry": "Ag", "relative_intensity": null, "raman_active": true, "kinetic_energy": "Cl 84%, Gd 16%", "motion": "stretches Gd–Cl"}, {"frequency_cm-1": 199, "symmetry": "Au", "relative_intensity": 10, "raman_active": false, "kinetic_energy": "Cl 89%", "motion": "stretches Gd–Cl"}, {"frequency_cm-1": 204, "symmetry": "Au", "relative_intensity": 46, "raman_active": false, "kinetic_energy": "Cl 85%", "motion": "stretches Gd–Cl"}, {"frequency_cm-1": 206, "symmetry": "Ag", "relative_intensity": null, "raman_active": true, "kinetic_energy": "Cl 92%", "motion": "stretches Gd–Cl"}, {"frequency_cm-1": 209, "symmetry": "Ag", "relative_intensity": null, "raman_active": true, "kinetic_energy": "Cl 84%, Gd 16%", "motion": "stretches Gd–Cl"}, {"frequency_cm-1": 212, "symmetry": "Au", "relative_intensity": 100, "raman_active": false, "kinetic_energy": "Cl 74%", "motion": "stretches Gd–Cl"}, {"frequency_cm-1": 218, "symmetry": "Au", "relative_intensity": 91, "raman_active": false, "kinetic_energy": "Cl 73%", "motion": "stretches Gd–Cl"}, {"frequency_cm-1": 222, "symmetry": "Ag", "relative_intensity": null, "raman_active": true, "kinetic_energy": "Cl 93%", "motion": "stretches Gd–Cl"}, {"frequency_cm-1": 230, "symmetry": "Ag", "relative_intensity": null, "raman_active": true, "kinetic_energy": "Cl 95%", "motion": "stretches Gd–Cl"}, {"frequency_cm-1": 237, "symmetry": "Au", "relative_intensity": 29, "raman_active": false, "kinetic_energy": "Cl 71%", "motion": "stretches Gd–Cl"}, {"frequency_cm-1": 246, "symmetry": "Ag", "relative_intensity": null, "raman_active": true, "kinetic_energy": "Cl 84%, Gd 16%", "motion": "stretches Gd–Cl"}, {"frequency_cm-1": 248, "symmetry": "Au", "relative_intensity": 10, "raman_active": false, "kinetic_energy": "Co 68%, Cl 26%"}, {"frequency_cm-1": 253, "symmetry": "Au", "relative_intensity": 10, "raman_active": false, "kinetic_energy": "Co 72%, Cl 24%"}, {"frequency_cm-1": 260, "symmetry": "Au", "relative_intensity": 10, "raman_active": false, "kinetic_energy": "Co 75%, Cl 21%"}]}, "ground_state": {"method": "r²SCAN+rVV10", "program": "dft", "energy_above_hull_meV_per_atom": 0, "magnetic_order": "antiferromagnetic"}, "notes_on_the_results": {"notes": ["The second strongest line, at 218 cm⁻¹, is 91% as strong as the strongest, so a small error could make them change places.", "The Born charges, as means over directions and each element's atoms, are 2.72 for Gd, −3.54 for Co and −1.28 for Cl. A line's dipole needn't follow from the mean Born charges, since their principal values run from 1.68 to 3.81 for Gd, from −4.14 to −2.73 for Co and from −2.75 to −0.50 for Cl."]}, "run_times": {"this_property": ["r²SCAN+rVV10 finite-difference Γ-point phonons with their ground state (34 atoms, 48 k-points, spin-polarised): 2.0 h on 16 vCPUs (AMD EPYC).", "r²SCAN+rVV10 single point with Berry-phase polarisation, 52 runs (34 atoms, 4×4×4 k-mesh, spin-polarised): 89 s to 6.4 min each on 16 vCPUs, summing to 3.5 h.", "HSE06 single point (34 atoms, 12 k-points, spin-polarised): 2.1 min on 16 vCPUs (AMD EPYC).", "HSE06 DFPT permittivity and Born charges with their ground state (34 atoms, 12 k-points, further k-points of its own for the field's response, spin-polarised): 38 min on 32 vCPUs (AMD EPYC).", "Together these used 108 vCPU-hours."]}}